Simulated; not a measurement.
{"formula": "YbP", "space_group": "Fm-3m", "property": "a calculation that gave no result", "of": "the elastic constants, and the bulk, shear and Young's moduli, in HSE06", "method": {"name": "small strains in HSE06, starting from the crystal as relaxed in HSE06", "program": "dft", "in_general": "The crystal is relaxed in HSE06, with D3 dispersion if its ground state is in HSE06+D3 or has layers, chains or molecules, and strained slightly along each independent direction, in its magnetic order. Each cell's atoms are relaxed on a coarse k-mesh, and r²SCAN's change of stress on a fine one corrects for that, except in magnetic, correlated or nearly gapless insulators. The moduli are Hill's means at 0 K. The DFT code relaxes the crystal and each strained cell's atoms, and gives the stresses. Our own scripts combine them and fit the constants."}, "notes": ["Its times may leave out other runs that it had begun."], "structure": {"cell": {"a": 5.628}, "sites": [["Yb", "4a", 0, 0, 0], ["P", "4b", 0.5, 0.5, 0.5]], "relaxed_in": "HSE06", "starting_structure": "a calculated one from the Materials Project"}, "notes_on_the_results": {"notes": ["The electrons did not reach self-consistency."]}, "run_times": {"this_calculation": ["r²SCAN relaxation in a fixed cell for the elastic constants, 2 runs (4 atoms, 19×19×19 k-mesh, spin-polarised): 2.6 min (4 steps) and 2.9 min (3 steps) on 16 vCPUs (AMD EPYC).", "r²SCAN relaxation in a fixed cell for the elastic constants, with its SCF unconverged, 4 runs (4 atoms, 19×19×19 k-mesh, spin-polarised): 6.5 to 12 min each on 16 vCPUs, summing to 43 min.", "Together these used 13 vCPU-hours."]}}